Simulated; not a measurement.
{"material": "amorphous Al₅₃B₂₉Si₁₈ oxide", "family": "silicate glasses and oxynitrides", "design": {"base": "Al", "second": "Si", "second_percent": 18, "third": "B", "third_percent": 29, "fourth": null, "fourth_percent": 0, "nitrogen": 0}, "nominal_atomic_percent": {"Al": 20.46, "B": 11.2, "O": 61.39, "Si": 6.95}, "method": "One cell of this glass, which learned potentials quenched from the melt and DFT then relaxed. One cell's values scatter about the glass's. Springs kept the hot anions from pairing. So fast a quench leaves more disorder than a real glass has, and the composition may really crystallise or unmix. VASP then calculated the cells in r²SCAN+rVV10 at one k-point, without spin. A cell counts as relaxed if no force is over 0.15 eV/Å. A learned potential proposes how the ions follow a strain or a field, and directions in which it slides are pinned. That can leave one cell's modulus a fifth too high. The moduli are Voigt's averages, an upper bound. Neighbours are counted within 1.32 times the cation's usual distance to its three nearest anions, and their means are over the cations. The mean bond length averages each kind of bond's median. The formation energy is from the elements' crystals and molecules, whose runs had their own cutoff and k-meshes, with no correction. The electrons' responses are plain r²SCAN's. The spectrum is of independent electrons on a finer mesh, with the empty bands raised by HSE06's shift. Tauc's line is fitted where α is 30,000 to 200,000 per cm, and no gap is given where it ends well below the cells' lowest transitions. The index is at 633 nm, from ε∞ in a finite field, with that spectrum's dispersion.", "check_against_measurements": {"summary": "Against measurements on dense films and bulk glasses of oxides and oxynitrides, this method's mean error, and its root-mean-square error in a change, were: density 1% low and 5% (45 cases); Young's modulus 18% low and 21% (29 cases); index 1% high and 3% (34 cases); dielectric constant κ 3% low and 37% (76 cases); Tauc gap 13% low and 23% (31 cases, and 1 with no value). Over amorphous materials of all sorts, they were 1% high and 2% for 50 bond lengths, and 1% high and 13% for 53 coordination numbers. No formation energy or thermal conductivity was compared.", "properties": {"density": {"bar": "met", "least_change_taken_as_resolved": "12%"}, "Young's modulus": {"bar": "missed, with an error in a change of 21% (23% among films), against a bar of 11% and 64% for predicting no change", "least_change_taken_as_resolved": "26%"}, "refractive index": {"bar": "missed, with an error in a change of 4.1% among films, against a bar of 3.5% and 19% for predicting no change", "least_change_taken_as_resolved": "7%"}, "dielectric constant κ": {"bar": "missed, with an error in a change of 37% (45% among films), against a bar of 15% and 90% for predicting no change", "least_change_taken_as_resolved": "45%"}, "Tauc gap": {"bar": "missed, with an error in a change of 23%, against a bar of 9% and 39% for predicting no change", "least_change_taken_as_resolved": "26%"}, "mean bond length": {"bar": "missed, with an error in a change of 2.7% among films, against a bar of 2% and 22% for predicting no change", "least_change_taken_as_resolved": "4%"}, "mean coordination number": {"bar": "missed, with an error in a change of 13% (15% among films), against a bar of 10% and 69% for predicting no change", "least_change_taken_as_resolved": "17%"}}}, "atoms_in_the_cell": {"Al": 21, "B": 11, "O": 62, "Si": 7}, "density_g_per_cm3": 2.58, "youngs_modulus_gpa": 102.448, "mean_coordination": 3.949, "mean_bond_length_angstrom": 1.674, "formation_energy_ev_per_atom": -2.933, "static_dielectric_constant": 5.695, "refractive_index": 1.574, "tauc_gap_ev": 6.474, "bulk_modulus_gpa": 80.331, "shear_modulus_gpa": 39.787, "electronic_dielectric_constant": 2.446, "hse06_gap_between_levels_at_gamma_ev": 5.878, "failures": [], "structure_from_the_learned_potential": {"cubic_cell_side_angstrom": 10.648, "positions_angstrom": {"Al": [[0.785, 3.183, 0.992], [5.539, 0.539, 3.699], [5.997, 4.574, 7.093], [0.024, 6.243, 1.899], [1.156, 0.288, 0.097], [1.202, 6.938, 7.759], [7.588, 2.8, 8.379], [2.491, 7.126, 1.826], [5.722, 0.446, 9.43], [0.619, 4.297, 6.235], [4.116, 9.979, 1.478], [7.06, 8.081, 5.53], [9.699, 1.719, 6.015], [3.706, 7.836, 6.025], [7.185, 10.462, 1.257], [3.767, 1.753, 0.829], [8.022, 1.697, 3.227], [6.154, 5.362, 1.486], [9.02, 4.877, 10.476], [2.809, 3.916, 2.711], [5.698, 8.898, 7.964]], "B": [[0.873, 8.128, 10.46], [8.612, 10.11, 5.183], [4.552, 2.88, 8.842], [1.503, 1.397, 7.478], [0.032, 0.078, 8.086], [7.686, 2.191, 0.046], [1.946, 6.27, 4.398], [10.592, 3.055, 3.71], [9.651, 8.038, 6.113], [8.971, 5.0, 7.712], [3.824, 5.296, 0.428]], "O": [[3.021, 7.101, 7.532], [5.678, 3.03, 8.039], [7.546, 1.788, 1.298], [8.655, 7.936, 10.017], [6.602, 4.426, 2.823], [2.673, 2.994, 1.237], [9.414, 2.777, 3.155], [7.629, 4.522, 7.778], [0.203, 7.521, 6.488], [1.312, 6.555, 3.144], [3.119, 9.426, 6.234], [0.287, 1.559, 0.836], [1.021, 3.525, 2.94], [0.998, 7.853, 9.164], [8.938, 0.773, 4.747], [0.332, 0.655, 6.823], [1.404, 5.151, 7.727], [7.12, 8.506, 1.519], [4.918, 10.543, 7.873], [5.595, 10.341, 0.37], [3.417, 3.577, 8.607], [7.199, 0.11, 2.973], [8.439, 7.457, 6.402], [3.048, 7.021, 4.643], [5.493, 8.041, 6.425], [0.128, 2.88, 5.108], [5.115, 5.703, 7.972], [9.647, 4.774, 6.584], [10.218, 4.72, 1.128], [3.058, 5.43, 1.627], [1.095, 3.768, 9.998], [0.559, 9.338, 0.284], [5.304, 6.809, 1.939], [7.141, 1.512, 9.588], [8.23, 3.339, 10.147], [1.05, 0.612, 8.854], [4.71, 0.614, 5.249], [3.343, 6.005, 10.001], [7.649, 5.919, 0.572], [8.655, 2.047, 7.302], [8.539, 10.331, 0.178], [9.664, 9.24, 5.368], [6.762, 7.462, 3.976], [6.445, 2.207, 3.989], [5.939, 4.434, 5.421], [1.151, 2.811, 7.512], [9.656, 9.928, 8.386], [4.468, 1.008, 2.28], [1.546, 5.193, 5.071], [4.882, 8.002, 9.182], [4.168, 3.666, 3.676], [4.617, 1.927, 9.849], [2.796, 1.213, 7.079], [7.338, 9.81, 5.481], [9.49, 5.417, 8.899], [7.075, 9.653, 8.741], [2.895, 0.296, 0.423], [5.105, 9.358, 2.994], [1.069, 7.057, 0.728], [4.98, 4.604, 0.413], [9.326, 7.277, 1.99], [3.207, 8.552, 1.456]], "Si": [[5.989, 8.022, 2.719], [8.225, 7.478, 0.869], [4.123, 6.676, 8.72], [8.533, 9.484, 9.491], [5.76, 3.722, 3.997], [1.817, 3.865, 8.635], [3.879, 0.145, 6.511]]}}, "structure_relaxed_by_dft": {"cubic_cell_side_angstrom": 10.645, "positions_angstrom": {"Al": [[0.778, 3.186, 0.988], [5.531, 0.541, 3.692], [5.997, 4.585, 7.098], [0.013, 6.239, 1.919], [1.148, 0.292, 0.098], [1.211, 6.94, 7.759], [7.586, 2.8, 8.367], [2.476, 7.124, 1.837], [5.715, 0.446, 9.425], [0.633, 4.284, 6.232], [4.11, 9.977, 1.472], [7.055, 8.064, 5.535], [9.705, 1.71, 6.006], [3.709, 7.829, 6.023], [7.181, 10.459, 1.254], [3.764, 1.756, 0.827], [8.015, 1.698, 3.228], [6.16, 5.354, 1.477], [9.024, 4.875, 10.469], [2.802, 3.911, 2.706], [5.702, 8.899, 7.957]], "B": [[0.872, 8.131, 10.459], [8.598, 10.104, 5.185], [4.549, 2.886, 8.847], [1.507, 1.399, 7.48], [0.036, 0.073, 8.082], [7.686, 2.191, 0.042], [1.955, 6.255, 4.405], [10.587, 3.051, 3.707], [9.652, 8.029, 6.119], [8.98, 5.009, 7.699], [3.822, 5.295, 0.435]], "O": [[3.025, 7.089, 7.525], [5.677, 3.041, 8.042], [7.536, 1.79, 1.297], [8.669, 7.935, 10.02], [6.604, 4.433, 2.826], [2.666, 2.998, 1.225], [9.406, 2.776, 3.155], [7.634, 4.517, 7.757], [0.212, 7.515, 6.486], [1.305, 6.545, 3.155], [3.13, 9.419, 6.243], [0.274, 1.565, 0.823], [1.021, 3.52, 2.935], [1.017, 7.845, 9.166], [8.922, 0.77, 4.747], [0.338, 0.658, 6.818], [1.404, 5.157, 7.728], [7.118, 8.512, 1.511], [4.929, 10.547, 7.862], [5.593, 10.338, 0.366], [3.413, 3.585, 8.617], [7.196, 0.111, 2.971], [8.436, 7.45, 6.415], [3.059, 7.011, 4.643], [5.491, 8.027, 6.425], [0.129, 2.873, 5.105], [5.132, 5.708, 8.0], [9.663, 4.782, 6.573], [10.211, 4.719, 1.134], [3.059, 5.429, 1.64], [1.081, 3.775, 9.996], [0.544, 9.342, 0.281], [5.315, 6.805, 1.929], [7.128, 1.518, 9.578], [8.242, 3.336, 10.135], [1.051, 0.613, 8.856], [4.704, 0.622, 5.24], [3.343, 6.013, 10.007], [7.65, 5.912, 0.566], [8.667, 2.042, 7.301], [8.529, 10.342, 0.165], [9.657, 9.234, 5.368], [6.772, 7.465, 3.971], [6.44, 2.21, 3.987], [5.928, 4.439, 5.424], [1.157, 2.816, 7.508], [9.66, 9.915, 8.378], [4.468, 1.011, 2.273], [1.572, 5.163, 5.068], [4.867, 8.023, 9.176], [4.162, 3.657, 3.673], [4.609, 1.922, 9.847], [2.802, 1.215, 7.085], [7.326, 9.796, 5.497], [9.482, 5.432, 8.895], [7.076, 9.643, 8.736], [2.886, 0.299, 0.423], [5.108, 9.36, 2.99], [1.052, 7.058, 0.743], [4.977, 4.594, 0.417], [9.311, 7.273, 2.001], [3.197, 8.552, 1.476]], "Si": [[5.991, 8.023, 2.714], [8.22, 7.474, 0.868], [4.121, 6.683, 8.724], [8.536, 9.479, 9.483], [5.754, 3.724, 3.999], [1.815, 3.873, 8.636], [3.883, 0.15, 6.51]]}}, "run_times": ["melt and quench on the learned potential PET-MAD-S 1.6 (with VASP's single points, to correct its pressure), 6 runs (101 atoms): 5,137 to 7,074 s each on 4 vCPUs (AMD EPYC).", "r²SCAN+rVV10 relaxation in VASP, 6 runs (101 atoms): 211 to 580 s each on 16 vCPUs (AMD EPYC, Intel Xeon).", "r²SCAN response to a field in VASP, 4 runs (101 atoms): 493 to 1,556 s each on 16 vCPUs (AMD EPYC, Intel Xeon).", "r²SCAN+rVV10 force constants in VASP, 4 runs (101 atoms): 540 to 935 s each on 16 vCPUs (AMD EPYC, Intel Xeon).", "r²SCAN+rVV10 elastic constants in VASP, 6 runs (101 atoms): 547 to 1,377 s each on 16 vCPUs (AMD EPYC, Intel Xeon).", "HSE06 levels in VASP, 4 runs (101 atoms): 93 to 163 s each on 16 vCPUs (AMD EPYC, Intel Xeon).", "r²SCAN optical spectrum in VASP, 4 runs (101 atoms): 299 to 719 s each on 16 vCPUs (AMD EPYC)."]}